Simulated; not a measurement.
{"formula": "CsCu2Se2", "space_group": "I4/mmm", "property": "plasma frequency and Fermi velocity", "method": {"name": "r²SCAN", "program": "The DFT code and BoltzTraP2 26.3.1", "known_error": "In our tests on 28 metals, its plasma frequencies missed the measured ones by 13% in the median and were mostly too high, most of all in the magnets Fe and FeSn, at 1.7 and 2.6 times the measured."}, "notes": ["BoltzTraP2 interpolated the bands from 387 irreducible k-points. The sums over the Fermi surface are at 300 K, without spin–orbit coupling. The plasma frequency is Drude's, unscreened. All electrons are taken to have one mean free path λ, which isn't calculated. Correlations that make electrons heavier are left out."], "structure": {"cell": {"a": 4.011, "c": 14.952}, "sites": [["Cs", "2a", 0, 0, 0], ["Cu", "4d", 0, 0.5, 0.25], ["Se", "4e", 0, 0, 0.345]], "relaxed_in": "r²SCAN", "starting_structure": "a calculated one from the Open Quantum Materials Database"}, "values": {"plasma_frequency_eV": 2.46, "rms_fermi_velocity_1e5_m_per_s": 3.27, "resistivity_times_mean_free_path_1e-16_ohm_m2": 26.9, "lowest_plasma_frequency_eV": 1.01, "highest_plasma_frequency_eV": 2.93, "resistivity_times_mean_free_path_along_best_axis_1e-16_ohm_m2": 19.2, "resistivity_times_mean_free_path_along_worst_axis_1e-16_ohm_m2": 141}, "ground_state": {"method": "r²SCAN", "program": "dft", "energy_above_hull_meV_per_atom": 0, "magnetic_order": "none"}, "notes_on_the_results": {"notes": ["The plasma frequency is 2.93 eV in the ab plane and 1.01 along c, with a root mean square of 2.46. On their own k-mesh, these sums have 0.52 states per eV and atom at the Fermi level.", "The resistivity times λ is 19.2 × 10⁻¹⁶ Ω m² in the ab plane and 141 along c, with a harmonic mean of 26.9."]}, "run_times": {"this_property": ["r²SCAN single point with band energies, 4 runs (5 atoms, 400 k-points): from 13 s (bands at 65 k-points) to 37 s (bands at 320 k-points) on 4 vCPUs (Intel Xeon), summing to 1.8 min.", "r²SCAN single point with band energies (5 atoms, 400 k-points, bands at 387 k-points): 12 s on 16 vCPUs (Intel Xeon).", "BoltzTraP2, band interpolation and Boltzmann transport, 3 runs (5 atoms, 4 bands): from 3 s (65 irreducible k-points) to 3 s (387 irreducible k-points) on 4 vCPUs (Intel Xeon), summing to 9 s.", "Together these used 11 vCPU-minutes."]}}